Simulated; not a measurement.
{"material": "Ru(0001) on Al₂SiO₅(001) (andalusite structure)", "family": "metal films on oxides and halides", "design": {"metal": "Ru(0001)", "substrate": "Al2SiO5(001)"}, "interface": "Ru(0001) on Al₂SiO₅(001) (andalusite structure)", "metal_structure": "hcp", "model": "A clean film on a clean face, at 0 K. It is strained to a common cell with at least six of its atoms to a layer, and never to a smaller one or a multiple of that, even where the two lattices match, so it usually meets the face at many different sites. The work of adhesion is the work to part them, or twice the metal's surface energy if that is less. The contact angle follows from it by the Young–Dupré equation.", "method": "r²SCAN+rVV10 with PAW at 450 eV, in the DFT code. The learned potential PET-MAD searched for the face's reconstruction and the film's placing, and DFT relaxed the lowest that it found, with the ceramic's lower half held and the film's outer layers rigid. There is no dipole correction. Each material's crystal and surface energy, and an insulator's band edges, were calculated once beforehand, and aren't among this design's timed runs.", "check_against_measurements": {"summary": "The work of adhesion was compared with published wetting, mostly read at second hand (Harding 1970, Ogino 1973, Li 1992, Gladkikh 2015, and others). Nearly all is of liquid drops, whose works were divided by 0.78, the median ratio of the liquids' measured tensions to the calculated surface energies. On 46 pairs, changes were 0.73 J/m² off, against 0.84 for predicting none, but changes of substrate alone were no better than predicting none, and Fe, Co and Ni on silica came out about 1 J/m² too low. So the least change is supported only for a change of metal. A single contact angle, fitted to all pairs, does better, at 0.60. Pairs that reacted in the laboratory were left out, though some are allowed here, such as Ti on MgO. The angle was not scored, and the height and the barrier are unchecked. Three pairs that were found later, on Y₂O₃ and BaTiO₃, were missed by 0.4 to 0.6 J/m², and leave those figures nearly as they are. Only 16 of the listed crystals were compared, so the rest are unchecked, as are films of Sb, Bi and compounds.", "properties": {"work of adhesion": {"bar": "missed, with an error in a change of 0.73 J/m² where at most 0.45 was allowed, and 73% of signs right where 80% were needed", "least_change_taken_as_resolved": "0.8 J/m²"}}, "failed": {"a work of adhesion's change between two substrates": "an error in a change of 0.68 J/m², against a bar of 0.45 and 0.60 for predicting no change"}}, "warnings": ["To fit the cell, the film is strained by over 7% in one direction, far more than a thick film would hold. The work to part is that strained film's, while the metal's surface energy, which sets the contact angle and caps the work of adhesion, is the unstrained one."], "work_of_adhesion_J_per_m2": 1.09, "work_to_part_J_per_m2": 1.09, "work_to_part_before_sides_relax_J_per_m2": 1.43, "work_to_part_by_PET_MAD_J_per_m2": 0.58, "contact_angle_degrees": 132, "metal_surface_energy_J_per_m2": 3.24, "ceramic_surface_energy_mean_of_both_faces_J_per_m2": 1.87, "first_layer_above_highest_ceramic_atom_angstrom": 1.99, "first_layer_to_nearest_ceramic_atom": {"Ru–Al": {"least_angstrom": 2.53, "mean_angstrom": 3.56}, "Ru–O": {"least_angstrom": 2.09, "mean_angstrom": 3.1}, "Ru–Si": {"least_angstrom": 3.3, "mean_angstrom": 4.03}}, "in_the_top_angstrom_of_a_cell_of_the_bare_face": "2 O and 1 Al", "area_angstrom2": 122.4, "film_principal_strains": [0.0539, -0.0771], "angle_as_laid_between_film_shortest_in_plane_bond_and_face_shortest_repeat_degrees": 8.2, "k_mesh": [3, 3, 1], "electron_barrier_with_HSE06_edges_eV": 3.87, "ceramic_HSE06_gap_on_its_mesh_eV": 6.85, "barrier_range_over_the_middle_atoms_eV": 0.49, "barrier_definition": "The bulk's HSE06 conduction edge, lined up on the electrostatic potential at the slab's middle atoms, less the slab's r²SCAN+rVV10 Fermi level. The range is the span of those atoms' line-ups. That span is between single sites of a thin, relaxed slab, and isn't the mean's error. In 173 test designs the innermost atoms alone moved the mean by at most about 0.25 eV.", "bulk_HSE06_and_r2SCAN_edges_seconds_on_16_CPUs": 148, "crystals": ["Al₂SiO₅ is indexed in Pnnm, with a = 7.768 Å, b = 7.879 Å, c = 5.551 Å, as DFT relaxed it. It started from the Crystallography Open Database's entry 2101671, which PET-MAD relaxed first."], "structure_relaxed_by_PET_MAD": {"cell_angstrom": [[7.768, 7.879, 0.0], [-7.768, 7.879, 0.0], [0.0, 0.0, 30.561]], "elements": ["Al", "Al", "O", "O", "O", "O", "Al", "Al", "Al", "Al", "Si", "Si", "Si", "Si", "O", "O", "O", "O", "O", "O", "O", "O", "O", "O", "O", "O", "O", "O", "O", "O", "Al", "Al", "Al", "Al", "O", "O", "O", "O", "Al", "Al", "Al", "Al", "Si", "Si", "Si", "Si", "O", "O", "O", "O", "O", "O", "O", "O", "O", "O", "O", "O", "O", "O", "O", "O", "Al", "Al", "Al", "Al", "O", "O", "O", "O", "Al", "Al", "Al", "Al", "Si", "Si", "Si", "Si", "O", "O", "O", "O", "O", "O", "O", "O", "O", "O", "O", "O", "O", "O", "O", "O", "Al", "Al", "Al", "Al", "O", "O", "O", "O", "Al", "Al", "Al", "Al", "Si", "Si", "Si", "Si", "O", "O", "O", "O", "O", "O", "O", "O", "O", "O", "O", "O", "O", "O", "O", "O", "Al", "Al", "Ru", "Ru", "Ru", "Ru", "Ru", "Ru", "Ru", "Ru", "Ru", "Ru", "Ru", "Ru", "Ru", "Ru", "Ru", "Ru", "Ru", "Ru", "Ru", "Ru", "Ru", "Ru", "Ru", "Ru", "Ru", "Ru", "Ru", "Ru", "Ru", "Ru", "Ru", "Ru", "Ru", "Ru", "Ru", "Ru", "Ru", "Ru", "Ru", "Ru", "Ru", "Ru", "Ru", "Ru", "Ru", "Ru", "Ru", "Ru", "Ru", "Ru", "Ru", "Ru", "Ru", "Ru", "Ru", "Ru", "Ru", "Ru", "Ru", "Ru", "Ru", "Ru", "Ru", "Ru", "Ru", "Ru", "Ru", "Ru", "Ru", "Ru", "Ru", "Ru", "Ru", "Ru", "Ru", "Ru", "Ru", "Ru", "Ru", "Ru"], "positions_angstrom": [[3.882, 3.94, 5.781], [3.882, 11.819, 5.781], [-2.428, 12.828, 5.5], [-2.428, 4.949, 5.5], [2.424, 2.93, 5.5], [2.424, 10.809, 5.5], [-3.026, 8.947, 7.112], [4.742, 8.947, 7.112], [3.022, 6.811, 7.112], [-4.746, 6.811, 7.112], [-1.912, 13.731, 6.768], [-1.912, 5.852, 6.768], [1.908, 2.027, 6.769], [1.908, 9.906, 6.769], [-3.162, 10.683, 6.947], [4.606, 10.683, 6.947], [3.159, 5.075, 6.948], [-4.609, 5.075, 6.948], [4.769, 7.152, 6.786], [-2.999, 7.152, 6.786], [-4.774, 8.607, 6.786], [2.995, 8.607, 6.786], [-0.511, 14.475, 6.926], [-0.511, 6.596, 6.926], [0.507, 1.283, 6.926], [0.507, 9.162, 6.926], [2.207, 2.88, 8.186], [2.207, 10.759, 8.186], [-2.21, 12.879, 8.186], [-2.21, 5.0, 8.186], [3.883, 3.939, 8.313], [3.883, 11.818, 8.313], [7.766, 7.879, 8.181], [-0.002, 7.879, 8.181], [-1.839, 8.869, 8.385], [5.929, 8.869, 8.385], [1.835, 6.888, 8.385], [-5.933, 6.888, 8.385], [1.029, 2.822, 9.602], [1.029, 10.701, 9.602], [-1.031, 12.936, 9.601], [-1.031, 5.057, 9.601], [1.882, 5.896, 9.686], [1.882, 13.775, 9.686], [-1.884, 9.861, 9.685], [-1.884, 1.982, 9.685], [0.576, 1.08, 9.642], [0.576, 8.959, 9.642], [-0.577, 14.678, 9.642], [-0.577, 6.799, 9.642], [0.799, 4.712, 9.605], [0.799, 12.591, 9.605], [-0.801, 11.046, 9.603], [-0.801, 3.167, 9.603], [3.291, 5.039, 9.689], [-4.477, 5.039, 9.689], [-3.293, 10.719, 9.689], [4.476, 10.719, 9.689], [1.781, 6.835, 10.994], [-5.987, 6.835, 10.994], [-1.781, 8.924, 10.994], [5.987, 8.924, 10.994], [0.0, 0.0, 11.006], [-0.0, 7.879, 11.006], [3.884, 3.94, 11.097], [-3.884, 3.94, 11.097], [-2.103, 12.863, 11.109], [-2.103, 4.984, 11.109], [2.103, 2.895, 11.109], [2.103, 10.774, 11.109], [-2.862, 8.986, 12.469], [4.901, 8.985, 12.469], [2.863, 6.773, 12.477], [-4.909, 6.776, 12.47], [5.786, 5.914, 12.43], [-1.981, 5.921, 12.423], [-5.79, 9.842, 12.427], [1.978, 9.846, 12.432], [-3.29, 10.744, 12.456], [4.471, 10.745, 12.456], [3.292, 5.012, 12.462], [-4.482, 5.016, 12.455], [4.686, 7.095, 12.483], [-3.08, 7.101, 12.476], [-4.69, 8.663, 12.486], [3.077, 8.664, 12.492], [-0.59, 14.67, 12.435], [-0.58, 6.784, 12.436], [0.582, 1.094, 12.438], [0.59, 8.965, 12.437], [2.027, 2.92, 13.753], [2.001, 10.802, 13.76], [-2.013, 12.835, 13.757], [-2.036, 4.968, 13.75], [3.88, 3.93, 13.883], [-3.888, 3.955, 13.877], [7.758, 7.88, 13.837], [0.011, 7.877, 13.837], [-1.684, 8.944, 13.89], [6.056, 8.938, 13.907], [1.714, 6.825, 13.93], [-6.085, 6.816, 13.893], [0.891, 2.858, 15.106], [0.89, 10.725, 15.136], [-0.897, 12.908, 15.125], [-0.889, 5.018, 15.094], [2.026, 5.902, 15.27], [-5.758, 5.923, 15.248], [-2.016, 9.83, 15.249], [5.738, 9.867, 15.239], [0.662, 1.122, 15.219], [0.674, 8.97, 15.248], [-0.681, 14.662, 15.236], [-0.659, 6.752, 15.208], [0.894, 4.67, 15.298], [0.884, 12.558, 15.324], [-0.895, 11.076, 15.338], [-0.892, 3.214, 15.266], [3.426, 5.177, 15.156], [-4.359, 5.197, 15.147], [-3.416, 10.555, 15.144], [4.338, 10.59, 15.136], [1.648, 6.779, 16.613], [-6.1, 6.904, 16.502], [-1.682, 8.832, 16.493], [6.096, 8.978, 16.56], [7.787, 7.903, 16.485], [-0.047, 7.849, 16.484], [5.221, 12.12, 18.664], [3.247, 10.154, 18.678], [1.436, 8.26, 18.63], [7.052, 14.023, 18.667], [4.416, 14.48, 18.686], [2.546, 12.506, 18.675], [0.553, 10.569, 18.648], [6.335, 16.49, 18.589], [3.643, 16.865, 18.679], [1.727, 14.874, 18.602], [-0.254, 12.874, 18.654], [-2.228, 10.978, 18.687], [0.945, 17.273, 18.661], [-1.034, 15.214, 18.729], [-2.92, 13.332, 18.666], [2.832, 19.213, 18.674], [0.167, 19.611, 18.628], [-1.792, 17.62, 18.569], [-3.724, 15.665, 18.712], [-5.683, 13.722, 18.596], [5.651, 13.582, 20.777], [3.731, 11.624, 20.773], [1.77, 9.646, 20.749], [7.607, 15.568, 20.716], [4.922, 15.964, 20.755], [2.935, 13.991, 20.753], [1.035, 12.02, 20.772], [-0.948, 10.035, 20.745], [4.103, 18.322, 20.772], [2.179, 16.35, 20.743], [0.25, 14.382, 20.746], [-1.699, 12.413, 20.758], [1.396, 18.72, 20.788], [-0.55, 16.75, 20.746], [-2.517, 14.762, 20.826], [-4.448, 12.806, 20.739], [0.643, 21.092, 20.735], [-1.313, 19.101, 20.732], [-3.219, 17.153, 20.754], [-5.202, 15.164, 20.771], [5.243, 12.14, 22.933], [3.301, 10.17, 22.933], [1.359, 8.2, 22.933], [7.185, 14.11, 22.933], [4.466, 14.504, 22.933], [2.524, 12.534, 22.933], [0.582, 10.564, 22.933], [6.408, 16.473, 22.933], [3.689, 16.867, 22.933], [1.747, 14.898, 22.933], [-0.195, 12.928, 22.933], [-2.137, 10.958, 22.933], [0.971, 17.261, 22.933], [-0.972, 15.292, 22.933], [-2.914, 13.322, 22.933], [2.913, 19.231, 22.933], [0.194, 19.625, 22.933], [-1.748, 17.655, 22.933], [-3.69, 15.686, 22.933], [-5.632, 13.716, 22.933], [5.631, 13.584, 25.061], [3.689, 11.615, 25.061], [1.747, 9.645, 25.061], [7.573, 15.554, 25.061], [4.855, 15.948, 25.061], [2.912, 13.978, 25.061], [0.97, 12.009, 25.061], [-0.972, 10.039, 25.061], [4.078, 18.312, 25.061], [2.136, 16.342, 25.061], [0.194, 14.372, 25.061], [-1.748, 12.402, 25.061], [1.359, 18.706, 25.061], [-0.583, 16.736, 25.061], [-2.525, 14.766, 25.061], [-4.467, 12.796, 25.061], [0.582, 21.07, 25.061], [-1.36, 19.1, 25.061], [-3.302, 17.13, 25.061], [-5.244, 15.16, 25.061]]}, "structure_relaxed_by_DFT": {"cell_angstrom": [[7.768, 7.879, 0.0], [-7.768, 7.879, 0.0], [0.0, 0.0, 30.561]], "elements": ["Al", "Al", "O", "O", "O", "O", "Al", "Al", "Al", "Al", "Si", "Si", "Si", "Si", "O", "O", "O", "O", "O", "O", "O", "O", "O", "O", "O", "O", "O", "O", "O", "O", "Al", "Al", "Al", "Al", "O", "O", "O", "O", "Al", "Al", "Al", "Al", "Si", "Si", "Si", "Si", "O", "O", "O", "O", "O", "O", "O", "O", "O", "O", "O", "O", "O", "O", "O", "O", "Al", "Al", "Al", "Al", "O", "O", "O", "O", "Al", "Al", "Al", "Al", "Si", "Si", "Si", "Si", "O", "O", "O", "O", "O", "O", "O", "O", "O", "O", "O", "O", "O", "O", "O", "O", "Al", "Al", "Al", "Al", "O", "O", "O", "O", "Al", "Al", "Al", "Al", "Si", "Si", "Si", "Si", "O", "O", "O", "O", "O", "O", "O", "O", "O", "O", "O", "O", "O", "O", "O", "O", "Al", "Al", "Ru", "Ru", "Ru", "Ru", "Ru", "Ru", "Ru", "Ru", "Ru", "Ru", "Ru", "Ru", "Ru", "Ru", "Ru", "Ru", "Ru", "Ru", "Ru", "Ru", "Ru", "Ru", "Ru", "Ru", "Ru", "Ru", "Ru", "Ru", "Ru", "Ru", "Ru", "Ru", "Ru", "Ru", "Ru", "Ru", "Ru", "Ru", "Ru", "Ru", "Ru", "Ru", "Ru", "Ru", "Ru", "Ru", "Ru", "Ru", "Ru", "Ru", "Ru", "Ru", "Ru", "Ru", "Ru", "Ru", "Ru", "Ru", "Ru", "Ru", "Ru", "Ru", "Ru", "Ru", "Ru", "Ru", "Ru", "Ru", "Ru", "Ru", "Ru", "Ru", "Ru", "Ru", "Ru", "Ru", "Ru", "Ru", "Ru", "Ru"], "positions_angstrom": [[3.882, 3.94, 5.781], [3.882, 11.819, 5.781], [-2.428, 12.828, 5.5], [-2.428, 4.949, 5.5], [2.424, 2.93, 5.5], [2.424, 10.809, 5.5], [-3.026, 8.947, 7.112], [4.742, 8.947, 7.112], [3.022, 6.811, 7.112], [-4.746, 6.811, 7.112], [-1.912, 13.731, 6.768], [-1.912, 5.852, 6.768], [1.908, 2.027, 6.769], [1.908, 9.906, 6.769], [-3.162, 10.683, 6.947], [4.606, 10.683, 6.947], [3.159, 5.075, 6.948], [-4.609, 5.075, 6.948], [4.769, 7.152, 6.786], [-2.999, 7.152, 6.786], [-4.774, 8.607, 6.786], [2.995, 8.607, 6.786], [-0.511, 14.475, 6.926], [-0.511, 6.596, 6.926], [0.507, 1.283, 6.926], [0.507, 9.162, 6.926], [2.207, 2.88, 8.186], [2.207, 10.759, 8.186], [-2.21, 12.879, 8.186], [-2.21, 5.0, 8.186], [3.883, 3.939, 8.313], [3.883, 11.818, 8.313], [7.766, 7.879, 8.181], [-0.002, 7.879, 8.181], [-1.839, 8.869, 8.385], [5.929, 8.869, 8.385], [1.835, 6.888, 8.385], [-5.933, 6.888, 8.385], [1.029, 2.822, 9.602], [1.029, 10.701, 9.602], [-1.031, 12.936, 9.601], [-1.031, 5.057, 9.601], [1.882, 5.896, 9.686], [1.882, 13.775, 9.686], [-1.884, 9.861, 9.685], [-1.884, 1.982, 9.685], [0.576, 1.08, 9.642], [0.576, 8.959, 9.642], [-0.577, 14.678, 9.642], [-0.577, 6.799, 9.642], [0.799, 4.712, 9.605], [0.799, 12.591, 9.605], [-0.801, 11.046, 9.603], [-0.801, 3.167, 9.603], [3.291, 5.039, 9.689], [-4.477, 5.039, 9.689], [-3.293, 10.719, 9.689], [4.476, 10.719, 9.689], [1.781, 6.835, 10.994], [-5.987, 6.835, 10.994], [-1.781, 8.924, 10.994], [5.987, 8.924, 10.994], [0.0, 0.0, 11.006], [0.0, 7.879, 11.006], [3.884, 3.94, 11.097], [-3.884, 3.94, 11.097], [-2.103, 12.863, 11.109], [-2.103, 4.984, 11.109], [2.103, 2.895, 11.109], [2.103, 10.774, 11.109], [-2.868, 8.989, 12.467], [4.897, 8.987, 12.468], [2.867, 6.772, 12.474], [-4.901, 6.772, 12.464], [5.787, 5.914, 12.433], [-1.979, 5.918, 12.429], [-5.789, 9.843, 12.431], [1.978, 9.846, 12.434], [-3.295, 10.743, 12.451], [4.466, 10.742, 12.451], [3.297, 5.018, 12.454], [-4.473, 5.018, 12.449], [4.684, 7.096, 12.48], [-3.081, 7.099, 12.473], [-4.687, 8.662, 12.481], [3.079, 8.662, 12.483], [-0.591, 14.669, 12.422], [-0.581, 6.785, 12.427], [0.583, 1.095, 12.422], [0.587, 8.968, 12.427], [2.034, 2.928, 13.75], [2.014, 10.802, 13.76], [-2.022, 12.835, 13.759], [-2.036, 4.961, 13.753], [3.883, 3.938, 13.879], [-3.885, 3.949, 13.875], [7.758, 7.881, 13.819], [0.007, 7.88, 13.826], [-1.698, 8.938, 13.878], [6.052, 8.938, 13.889], [1.718, 6.832, 13.912], [-6.074, 6.814, 13.868], [0.898, 2.86, 15.106], [0.901, 10.724, 15.136], [-0.903, 12.914, 15.132], [-0.901, 5.022, 15.111], [2.024, 5.908, 15.246], [-5.754, 5.918, 15.216], [-2.019, 9.839, 15.224], [5.74, 9.862, 15.223], [0.657, 1.122, 15.173], [0.66, 8.97, 15.22], [-0.658, 14.665, 15.2], [-0.652, 6.76, 15.184], [0.89, 4.682, 15.29], [0.883, 12.566, 15.318], [-0.888, 11.069, 15.313], [-0.888, 3.205, 15.272], [3.427, 5.188, 15.15], [-4.353, 5.193, 15.14], [-3.421, 10.564, 15.141], [4.338, 10.585, 15.138], [1.67, 6.798, 16.598], [-6.069, 6.914, 16.471], [-1.705, 8.846, 16.486], [6.08, 8.949, 16.541], [7.815, 7.898, 16.435], [-0.056, 7.863, 16.449], [5.229, 12.118, 18.593], [3.235, 10.136, 18.575], [1.457, 8.241, 18.576], [7.053, 14.016, 18.597], [4.441, 14.471, 18.596], [2.542, 12.501, 18.604], [0.584, 10.578, 18.578], [6.328, 16.478, 18.561], [3.626, 16.841, 18.606], [1.724, 14.862, 18.563], [-0.292, 12.872, 18.583], [-2.168, 10.971, 18.608], [0.951, 17.27, 18.598], [-0.993, 15.233, 18.672], [-2.937, 13.309, 18.583], [2.867, 19.213, 18.586], [0.184, 19.61, 18.568], [-1.781, 17.601, 18.534], [-3.702, 15.665, 18.627], [-5.715, 13.709, 18.544], [5.663, 13.583, 20.654], [3.734, 11.607, 20.659], [1.786, 9.649, 20.644], [7.627, 15.556, 20.652], [4.898, 15.946, 20.673], [2.968, 13.985, 20.669], [1.03, 12.012, 20.667], [-0.916, 10.042, 20.663], [4.113, 18.308, 20.657], [2.182, 16.348, 20.645], [0.243, 14.366, 20.661], [-1.705, 12.407, 20.634], [1.415, 18.715, 20.679], [-0.521, 16.75, 20.679], [-2.497, 14.758, 20.723], [-4.437, 12.794, 20.646], [0.624, 21.076, 20.648], [-1.302, 19.101, 20.643], [-3.25, 17.135, 20.658], [-5.187, 15.156, 20.673], [5.236, 12.129, 22.811], [3.294, 10.159, 22.811], [1.352, 8.189, 22.811], [7.178, 14.099, 22.811], [4.459, 14.493, 22.811], [2.517, 12.523, 22.811], [0.575, 10.553, 22.811], [6.401, 16.462, 22.811], [3.682, 16.856, 22.811], [1.74, 14.887, 22.811], [-0.202, 12.917, 22.811], [-2.144, 10.947, 22.811], [0.963, 17.25, 22.811], [-0.979, 15.28, 22.811], [-2.921, 13.311, 22.811], [2.905, 19.22, 22.811], [0.187, 19.614, 22.811], [-1.756, 17.644, 22.811], [-3.698, 15.674, 22.811], [-5.64, 13.705, 22.811], [5.624, 13.573, 24.939], [3.682, 11.604, 24.939], [1.74, 9.634, 24.939], [7.566, 15.543, 24.939], [4.847, 15.937, 24.939], [2.905, 13.967, 24.939], [0.963, 11.998, 24.939], [-0.979, 10.028, 24.939], [4.071, 18.301, 24.939], [2.128, 16.331, 24.939], [0.186, 14.361, 24.939], [-1.756, 12.392, 24.939], [1.352, 18.695, 24.939], [-0.59, 16.725, 24.939], [-2.532, 14.755, 24.939], [-4.474, 12.786, 24.939], [0.575, 21.058, 24.939], [-1.367, 19.089, 24.939], [-3.309, 17.119, 24.939], [-5.251, 15.149, 24.939]]}, "run_times": ["search of a film's placings with PET-MAD (208 atoms): 197 s on 16 vCPUs (AMD EPYC).", "r²SCAN+rVV10 relaxation of a slab, 5 runs (80 to 208 atoms): 92 to 965 s each on 16 vCPUs (AMD EPYC, Intel Xeon).", "r²SCAN+rVV10 levels of a slab (208 atoms): 258 s on 16 vCPUs (AMD EPYC)."]}